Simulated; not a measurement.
{"formula": "TiRhP", "space_group": "P-62m", "property": "relaxed structure and formation energy", "method": {"name": "r²SCAN", "program": "dft", "known_error": "On compounds other than oxides and halides in our tests, it missed measured formation enthalpies by 0.06 eV per atom and volumes by 1.6% on average. Its competing phases and elements may have used any of our builds. Put on one zero, their energies agreed within 0.13 meV per atom in nine of ten, but about one magnetic run in fifty ended in another state."}, "notes": ["A learned potential took the relaxation's first steps, and DFT finished it. No distortion of lower symmetry was looked for, except any that an order of spins or orbitals brings, so the crystal may be unstable against one.", "The hull is built from a list of measured and predicted phases of these elements, in the same method. Most of those were relaxed by a learned potential and then loosely by DFT, which in a few left the potential's cell as it was.", "In our tests the cohesive energies of 22 transition metals missed by 0.4 eV per atom on average, and a compound carries its elements' errors in proportion.", "The states at the Fermi level are averaged over about 0.1 eV.", "A label such as P1 counts that element's sites, in the structure's order.", "The formation energy is relative to ω-Ti (lower in r²SCAN than its usual form), fcc Rh and black P (measured enthalpies usually start from red P or else from white P, which lies higher)."], "structure": {"cell": {"a": 6.25, "c": 3.654}, "sites": [["Ti", "3f", 0.41, 0, 0], ["Rh", "3g", 0.7398, 0, 0.5], ["P", "1a", 0, 0, 0], ["P", "2d", "1/3", "2/3", 0.5]], "relaxed_in": "r²SCAN", "before_relaxation": {"source": "a calculated one from the Open Quantum Materials Database", "space_group": "P-62m", "cell": {"a": 6.292, "c": 3.655}, "sites": [["Ti", "3f", 0.4102, 0, 0], ["Rh", "3g", 0.7405, 0, 0.5], ["P", "1a", 0, 0, 0], ["P", "2d", "1/3", "2/3", 0.5]]}}, "values": {"formation_energy_eV_per_atom": -1.195, "energy_above_hull_meV_per_atom": 55, "cohesive_energy_eV_per_atom": 5.7, "band_gap_eV": 0.0, "states_at_fermi_level_per_eV_per_atom": 0.41, "unenhanced_sommerfeld_coefficient_mJ_per_K2_per_mol_of_atoms": 0.96, "density_g_per_cm3": 7.32, "volume_Å3_per_atom": 13.74, "magnetic_order": "none", "dimensions_of_bonding": 3, "is_polar": false, "nearest_neighbours_Å": {"Rh–P": 2.35, "Ti–P": 2.56}, "neighbours": {"Ti": "5 P (1 at 2.56 and 4 at 2.63 Å), 6 Rh (2 at 2.75 and 4 at 2.90 Å) and 4 Ti at 3.27 Å", "Rh": "4 P (2 at 2.35 and 2 at 2.45 Å), 6 Ti (2 at 2.75 and 4 at 2.90 Å) and 2 Rh at 2.82 Å [RhP₄ tetrahedron, angles 97 to 115°]", "P1": "6 Rh at 2.45 Å and 3 Ti at 2.56 Å [PRh₆Ti₃ tricapped trigonal prism]", "P2": "3 Rh at 2.35 Å and 6 Ti at 2.63 Å [PRh₃Ti₆ tricapped trigonal prism]"}, "lowest_mixture_of_other_formulas": [{"formula": "TiP", "space_group": "P6_3/mmc", "share_of_atoms": 0.485, "formation_energy_eV_per_atom": -1.314, "structure_is_from": "the Materials Project"}, {"formula": "Rh2P", "space_group": "Fm-3m", "share_of_atoms": 0.273, "formation_energy_eV_per_atom": -0.844, "structure_is_from": "the Materials Project"}, {"formula": "Ti3Rh5", "space_group": "Pbam", "share_of_atoms": 0.242, "formation_energy_eV_per_atom": -0.838, "structure_is_from": "the Materials Project"}], "energy_above_that_mixture_meV_per_atom": -125}, "notes_on_the_results": {"notes": ["Through its 5 P, Ti shares edges with 6 Ti and 6 Rh, and corners with 10 Ti (Ti–P–Ti 120 to 138°) and 6 Rh. Through its 4 P, Rh shares edges with 6 Ti and 2 Rh, and corners with 6 Ti and 10 Rh (Rh–P–Rh 97 to 141°).", "The crystal lies 55 meV per atom above another structure of this formula, one built by analogy with a form of TiRhAs, in space group Pnma. That structure has a formation energy of −1.250 eV per atom and 13.7 Å³ per atom, and is listed with 12 atoms in its primitive cell. On its own mesh of k-points, that structure's gap is zero in r²SCAN.", "No lower state came from starting with parallel or opposed spins."]}, "run_times": {"relaxation_and_ground_state": ["The learned potential PET-MAD, first guess at the structure, which DFT may not use (9 atoms): 16 s on 4 vCPUs (AMD EPYC).", "r²SCAN single point, 8 runs: from 8 s (9 atoms, 360 k-points, light settings) to 34 s (18 atoms, 180 k-points, spin-polarised, light settings) on 4 vCPUs, summing to 2.5 min.", "r²SCAN single point, 3 runs (18 atoms, 180 k-points, spin-polarised, light settings): 13 to 20 s each on 16 vCPUs (AMD EPYC), summing to 50 s.", "r²SCAN relaxation (9 atoms, 360 k-points, 6 steps): 18 s on 4 vCPUs (AMD EPYC).", "r²SCAN single point with band energies (9 atoms, 539 k-points, bands at 180 k-points): 11 s on 16 vCPUs (AMD EPYC).", "Together these used 29 vCPU-minutes."]}}